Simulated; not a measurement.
{"formula": "ScFe3Co8Ga4", "space_group": "R-3m", "property": "electric field gradients and quadrupole couplings", "method": {"name": "r²SCAN", "program": "dft", "known_error": "In our tests on 74 crystals, none a known magnet or with a U, 83 quadrupole couplings lay typically 10% from the measured ones, but small ones can be far off, and in four salts with nearly degenerate d orbitals Fe's Mössbauer splittings were mostly 1.6 to 3 times too large."}, "notes": ["The gradients are for atoms at rest. Vzz is the tensor's principal value of largest size. A coupling is the size of eQVzz/h, for the isotope's tabulated quadrupole moment Q (Stone, IAEA, INDC(NDS)-0833, 2021). A site's number counts its element's sites in the structure's order.", "The gradients are those of the magnetic state, whose order, uneven filling of the orbitals or slight distortion can give a site a gradient or an asymmetry that the structure's symmetry forbids. Where it makes a site's atoms differ, the largest is given. An NQR line leaves out the hyperfine field of that order, which would split it.", "The remaining notes are on the crystal's structure and ground state.", "r²SCAN puts the magnetic metals Cr, Fe and Co too low in energy beside many of their compounds, so one that has been made can seem unstable, most of all where that element is among its competing phases.", "r²SCAN can give a metal moments that are too large, or that the real one lacks, and can choose the wrong order."], "structure": {"cell": {"a": 4.049, "c": 39.923}, "sites": [["Sc", "3a", 0, 0, 0], ["Fe", "3b", 0, 0, 0.5], ["Fe", "6c", 0, 0, 0.2485], ["Co", "6c", 0, 0, 0.0654], ["Co", "6c", 0, 0, 0.1872], ["Co", "6c", 0, 0, 0.3095], ["Co", "6c", 0, 0, 0.4388], ["Ga", "6c", 0, 0, 0.1261], ["Ga", "6c", 0, 0, 0.3768]], "relaxed_in": "r²SCAN", "starting_structure": "a calculated one from the Materials Project"}, "values": {"sites": {"Sc": {"Vzz_1e21_V_per_m2": -0.35, "asymmetry": 0.0, "isotope": "45Sc", "quadrupole_coupling_size_MHz": 1.87, "highest_NQR_line_MHz": 0.401}, "Fe1": {"Vzz_1e21_V_per_m2": -0.29, "asymmetry": 0.0}, "Fe2": {"Vzz_1e21_V_per_m2": -0.17, "asymmetry": 0.0}, "Co1": {"Vzz_1e21_V_per_m2": -0.24, "asymmetry": 0.0, "isotope": "59Co", "quadrupole_coupling_size_MHz": 2.45, "highest_NQR_line_MHz": 0.524}, "Co2": {"Vzz_1e21_V_per_m2": -0.16, "asymmetry": 0.0, "isotope": "59Co", "quadrupole_coupling_size_MHz": 1.63, "highest_NQR_line_MHz": 0.348}, "Co3": {"Vzz_1e21_V_per_m2": 0.45, "asymmetry": 0.0, "isotope": "59Co", "quadrupole_coupling_size_MHz": 4.52, "highest_NQR_line_MHz": 0.969}, "Co4": {"Vzz_1e21_V_per_m2": -0.03}, "Ga1": {"Vzz_1e21_V_per_m2": -0.55, "asymmetry": 0.0, "Vzz_axis": "along c (towards a neighbouring Co)", "isotope": "69Ga", "quadrupole_coupling_size_MHz": 2.25, "highest_NQR_line_MHz": 1.13}, "Ga2": {"Vzz_1e21_V_per_m2": 1.22, "asymmetry": 0.0, "Vzz_axis": "along c (towards a neighbouring Co)", "isotope": "69Ga", "quadrupole_coupling_size_MHz": 5.05, "highest_NQR_line_MHz": 2.53}}}, "ground_state": {"method": "r²SCAN", "program": "dft", "energy_above_hull_meV_per_atom": 35, "magnetic_order": "ferromagnetic"}, "notes_on_the_results": {"notes": ["By Löwdin's projections, Ga1's p orbital along the axis of Vzz holds 0.96 electrons, and the two across it 0.97 each on average; Ga2's p orbital along the axis of Vzz holds 0.95 electrons, and the two across it 0.95 each on average. These counts move charge from anions to cations, so they compare only between sites with like neighbours, and to about 0.03 electron. In our tests an imbalance of under 0.2 electron followed the gradient poorly.", "At Sc, Fe1, Fe2, Co1, Co2, Co3 and Co4, a coarser mesh of k-points may change the gradient by up to a quarter, or by 0.04 × 10²¹ V/m² where it is small.", "At Co4 the asymmetry comes out as 0.00, and 59Co's coupling and highest NQR line as 0.282 and 0.061 MHz. Only Vzz is given as a value, and it shows only that the gradient is near zero, since in a metal so small a one may be mostly the k-mesh's noise."]}, "run_times": {"this_property": ["r²SCAN single point with electric field gradients, 2 runs (16 atoms, spin-polarised): 45 s (432 k-points) and 95 s (1,024 k-points) on 16 vCPUs (AMD EPYC).", "r²SCAN single point (16 atoms, 1,352 k-points, spin-polarised): 2.8 min on 16 vCPUs (AMD EPYC).", "Together these used 81 vCPU-minutes."]}}